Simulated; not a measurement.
{"formula": "Zr2Ru5InB2", "space_group": "P4/mbm", "property": "optical response and colour of a metal", "method": {"name": "r²SCAN", "program": "dft", "known_error": "In our tests on 21 metals, its reflectance near 633 nm missed the measured one by 4 percentage points in the median, but by 19 to 28 in copper, TiN and AuAl₂, and in an earlier test by 38 in VN."}, "notes": ["The spectrum is that of independent particles, without local fields or spin–orbit coupling. The free electrons' damping isn't calculated, but taken as 0.1 eV. The transitions between bands are smeared by 0.1 eV, and their lifetimes, which would smooth peaks and dips, are left out.", "A reflectance is a flat surface's at normal incidence, and the colour is that of its mirror reflection in daylight. They and ε are means over polarisations. The film is free-standing and has that mean ε, and the sunlight is AM1.5G. The sphere is far smaller than the wavelength, and a value for a range is a mean over photon energy. The dip is the lowest clear local minimum from 390 to 750 nm, and its place is only rough.", "The lowest plasmon is taken as the first energy at which ε₁ rises through zero with an ε₂ under 2, or under 5 if that zero is sharp. The strongest peak of energy loss can lie far higher. Over 8 eV ε₁ often grazes zero, so the plasmon can be many eV wide, and another zero could have counted. Its energy hasn't been tested against measurement."], "values": {"unscreened_plasma_energy_of_free_electrons_eV": 3.31, "least_unscreened_plasma_energy_over_polarisations_eV": 2.6, "polarisation_of_plasmon_and_onset": "along c", "lowest_plasmon_eV": 14.05, "interband_onset_eV": null, "reflectance_percent": {"450 nm": 50, "550 nm": 48, "633 nm": 50, "650 nm": 49}, "permittivity_at_633_nm": {"ε1": 11, "ε2": 21}, "dip_in_reflectance": {"wavelength_nm": 740, "reflectance_percent": 45}, "interband_ε2": {"0.5 eV": 51, "0.75 eV": 27, "1 eV": 24, "1.25 eV": 25, "1.5 eV": 18, "2 eV": 20, "3 eV": 23, "5 eV": 13}, "colour_CIELAB": {"L*": 75, "a*": 1, "b*": -2, "C*": 2}, "sunlight_absorbed_by_an_opaque_piece_percent": 48, "daylight_through_a_10_nm_film_percent": 22, "width_of_hyperbolic_range_eV": 0.0, "absorption_of_a_small_sphere_in_water_um2_per_um3": {"400 to 700 nm": 8.9, "700 to 1350 nm": 5.4}, "mean_interband_ε2_from_800_to_2500_nm": 27}, "structure": {"cell": {"a": 9.485, "c": 3.106}, "sites": [["Zr", "4g", 0.1753, 0.6753, 0], ["Ru", "2c", 0, 0.5, 0.5], ["Ru", "8j", 0.0718, 0.223, 0.5], ["In", "2a", 0, 0, 0], ["B", "4g", 0.3776, 0.8776, 0]], "relaxed_in": "r²SCAN", "starting_structure": "a calculated one from the Alexandria database"}, "ground_state": {"method": "r²SCAN", "program": "dft", "energy_above_hull_meV_per_atom": 0, "magnetic_order": "none"}, "notes_on_the_results": {"notes": ["The free electrons' plasma energy is 3.31 eV (2.6 across c and 4.4 along c). The plasmon is given for light polarised along c, where the crystal conducts best. That polarisation's ε₁ first rises through zero at 0.98 eV, but with an ε₂ of 14 that is too damped to count as a plasmon. The lowest zero that is sharp, or has little loss, is the plasmon at 14.05 eV.", "Up to 8 eV, the mean ε₂ of the transitions between bands has a local peak of 24 at 3.1 eV. For light polarised along c, the ε₂ of the transitions between bands is already over 1 at 0.3 eV, the lowest energy that is looked at, so no onset is given. A clear window, in which it stays under 1 just above the plasmon, is looked for only where the plasmon lies under 5 eV.", "At 633 nm, depending on the polarisation, it reflects 51% across c and 47% along c, a contrast of 4 points.", "The absorption of a small sphere of it in water has no strong, clear peak between 0.5 and 5 eV, but rises to 41 μm² per μm³ by 5 eV. The sphere's plasmon needs ε₁ near −3.5 and a small ε₂.", "From 3.22 eV to 4.03 eV, ε₁ is negative for one polarisation and positive for another, and that is the widest of several such stretches. But to count as hyperbolic it has to be larger in size than ε₂ in both, and no such range is 0.05 eV wide. Within that stretch it comes nearest at 3.30 eV, where ε is 2.2 + 21i across c and −2.9 + 26i along c."]}, "run_times": {"this_property": ["r²SCAN single point with independent-particle optics (20 atoms, 224 k-points, 112-point k-mesh for the optics, 283 bands, k·p interpolation between the k-points): 5.2 min on 4 vCPUs (Intel Xeon)."]}}